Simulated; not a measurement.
{"formula": "Y6AsO12", "space_group": "R-3", "property": "orbital make-up of the electronic states", "method": {"name": "r²SCAN, with Löwdin's projections of the states", "program": "our DFT code", "known_error": "In our tests on 61 crystals, our DFT code and VASP agreed within 0.05 eV on a centre and 1 point on a share nine times in ten, but another choice of orbitals often changes a share by 10 to 60% of itself, and typically moves a centre by 0.1 eV, or by 0.3 for an early metal's d and 0.7 for a metal's p."}, "notes": ["Our DFT code projects the states on free atoms' orbitals, made orthogonal by Löwdin's method, and our own script averages over energy, so counts and shares are approximate.", "A shell's centre is the mean energy of the middle 80% of its filled states, over all its element's atoms, and its marks are the means around their 10% and 90% points. Its count includes its share of the bonds, so a formally empty shell has one too.", "What a shell has below the lowest energy that is counted, as in the 2s bands of N, O and F, is left out, so its count can be short.", "Energies are from the Fermi level, and states are counted down to −12 eV, or −17 for As 4s. A shell may have gaps between its marks, so its centre is a mean and needn't be a level. Weight in a distant band can pull a mark far out, and the centre too.", "Densities of states are of both spins, and are converged to about 5%, except beside narrow peaks and in dips. Those at the Fermi level are averaged over about 0.1 eV, so beside a steep edge they take in its tail.", "The rest of the states lies in shells that aren't named, such as most elements' outer s, or in no orbital, as between the atoms. Most metals' empty p shells aren't projected on, so their neighbours' counts and shares take in part of that weight.", "The d shell of Y is wide enough to take in part of the neighbours' states, so its weight in the filled states and at the Fermi level can be too high.", "The remaining notes are on the crystal's structure and ground state.", "r²SCAN can give a metal moments that are too large, or that the real one lacks, and can choose the wrong order."], "caution": "The crystal's structure or ground state is in some doubt; see the notes after the results.", "structure": {"cell": {"a": 9.659, "c": 9.238}, "sites": [["Y", "18f", 0.0516, 0.2609, 0.6517], ["As", "3a", 0, 0, 0], ["O", "18f", 0.0375, 0.2261, 0.4033], ["O", "18f", 0.0438, 0.1821, 0.8922]], "relaxed_in": "r²SCAN", "starting_structure": "a calculated one from the Alexandria database"}, "values": {"filled_shells": {"Y 4d": {"electrons_per_atom": 1.2, "centre_eV": -2.31, "lower_mark_eV": -3.8, "upper_mark_eV": -0.9}, "As 4s": {"electrons_per_atom": 0.7, "centre_eV": -8.57, "lower_mark_eV": -8.7, "upper_mark_eV": -8.3}, "As 4p": {"electrons_per_atom": 1.2, "centre_eV": -4.73, "lower_mark_eV": -5.0, "upper_mark_eV": -4.0}, "O 2p": {"electrons_per_atom": 4.9, "centre_eV": -1.77, "lower_mark_eV": -3.8, "upper_mark_eV": -0.4}}, "states_at_the_fermi_level_per_eV_per_atom": 0.46, "mean_states_per_eV_per_atom_in_ranges_from_the_fermi_level": {"−1.5 to 0 eV": 0.98, "−0.3 to 0 eV": 0.58, "0 to 0.3 eV": 0.19, "0 to 1.5 eV": 0.037}, "shares_at_the_fermi_level_percent": {"O 2p": 94, "Y 4d": 3, "the rest": 3}, "states_at_the_fermi_level_per_eV_per_atom_of_its_element": {"Y 4d": 0.043, "As 4s": 0.001, "As 4p": 0.002, "O 2p": 0.68}}, "ground_state": {"method": "r²SCAN", "program": "our DFT code", "energy_above_hull_meV_per_atom": 69, "magnetic_order": "ferromagnetic"}, "notes_on_the_results": {"notes": ["Within 1.5 eV of the Fermi level the density of states, per eV and atom and averaged over about 0.1 eV, is highest (1.12) at −0.90 eV. Within 1.5 eV of the Fermi level it is lowest (0.000) at the upper end of that range.", "The remaining notes are on the crystal's structure and ground state.", "The ground state's Fermi level lies about 0.1 eV below a gap of about 4.1 eV, with 1 hole between them for every 19 atoms. The crystal's carriers and moments are those of holes in its anions' p bands. A functional without exact exchange spreads such holes too far, and so can a hybrid on the same symmetric structure. A real crystal would probably trap them, on single anions or in bonds between two, and not be a magnetic metal."]}, "run_times": {"this_property": ["Our DFT code, r²SCAN single point with density of states (19 atoms, 6×6×6 k-mesh, 11×11×11 k-mesh for the density of states, spin-polarised): 75 s on 16 vCPUs (AMD EPYC)."]}}